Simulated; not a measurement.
{"formula": "SrTiO3", "space_group": "R-3c", "property": "lattice thermal conductivity", "of": {"temperature_K": 300}, "method": {"name": "harmonic phonons by finite displacements in r²SCAN", "program": "Our DFT code for the forces and phonopy 4.13 for the interpolation, with our own scripts for the force constants and sums", "known_error": "In our tests of r²SCAN, 11 of 136 crystals with a measured structure had an imaginary mode, and in 7 crystals whose lowest mode was at 20i to 73i cm⁻¹, VASP's lay within 9 cm⁻¹ of it."}, "notes": ["The remaining notes are on the crystal's structure and ground state.", "The gap in r²SCAN is typically 20 to 30% too narrow, by our tests."], "caution": "Some of these results are doubtful; see the notes after them.", "structure": {"cell": {"a": 5.526, "c": 13.518}, "sites": [["Sr", "6a", 0, 0, 0.25], ["Ti", "6b", 0, 0, 0], ["O", "18e", 0.4815, 0, 0.25]], "relaxed_in": "r²SCAN", "starting_structure": "a calculated one from the Open Quantum Materials Database"}, "values": {"conductivity_W_per_m_K": null}, "measured": ["The measured thermal conductivity of the lattice is 11 W/(m K), at 300 K, by a one-heater, two-thermometer technique, on a single crystal, for the crystal whose published structure has space group Pm-3m (Martelli et al., arXiv:1802.05868, 2018).", "Defects scatter too, so a real sample's value tends to lie below a perfect crystal's."], "ground_state": {"method": "r²SCAN", "program": "our DFT code", "energy_above_hull_meV_per_atom": 0, "magnetic_order": "none"}, "notes_on_the_results": {"notes": ["No conductivity was calculated, since the Boltzmann equation needs every phonon to be real.", "There are imaginary modes at 1 of the 4 wavevectors that were calculated. The lowest calculated mode is 91i cm⁻¹ at Γ. It has 67% of its kinetic energy on O and 29% on Ti, and moves the atoms mostly along c. O moves furthest. So the crystal would distort at 0 K, unless zero-point motion prevents it. Heat can make such a structure stable, which harmonic phonons can't show."]}, "run_times": {"this_property": ["Our DFT code, r²SCAN single point, 9 runs (10 atoms, 6×6×6 k-mesh): 9 to 26 s each on 4 vCPUs (AMD EPYC), summing to 3.5 min.", "Our DFT code, r²SCAN single point, 21 runs (20 atoms, 108 k-points): 13 to 22 s each on 16 vCPUs (AMD EPYC), summing to 5.4 min.", "Our DFT code, r²SCAN DFPT permittivity and Born charges with their ground state (10 atoms, 5×5×5 k-mesh, further k-points of its own for the field's response): 7 s on 16 vCPUs (AMD EPYC).", "phonopy, phonon spectrum and thermal properties from given force constants (10 atoms): 2 s on 4 vCPUs (AMD EPYC).", "phonopy, phonon density of states from given force constants (10 atoms): 1 s on 4 vCPUs (AMD EPYC).", "Together these used 1.7 vCPU-hours."]}}